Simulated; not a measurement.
{"formula": "Sc4Ir2ZnGa", "space_group": "R-3m", "property": "relaxed structure and formation energy", "method": {"name": "r²SCAN", "program": "dft", "known_error": "On alloys and other crystals with few anions or none in our tests, it missed measured formation enthalpies by 0.05 eV per atom and volumes by 1.5% on average. Its competing phases and elements may have used any of our builds. Put on one zero, their energies agreed within 0.13 meV per atom in nine of ten, but about one magnetic run in fifty ended in another state."}, "notes": ["A learned potential took the relaxation's first steps, and DFT finished it. No distortion of lower symmetry was looked for, except any that an order of spins or orbitals brings, so the crystal may be unstable against one.", "The values with spin–orbit coupling rest on a further run, with no atom moved. All the others leave it out.", "The hull is built from a list of measured and predicted phases of these elements, in the same method. Most of those were relaxed by a learned potential and then loosely by DFT, which in a few left the potential's cell as it was.", "In our tests the cohesive energies of 22 transition metals missed by 0.4 eV per atom on average, and a compound carries its elements' errors in proportion.", "The states at the Fermi level are averaged over about 0.1 eV.", "A label such as Sc1 counts that element's sites, in the structure's order.", "The formation energy is relative to hcp Sc (ferromagnetic in r²SCAN, unlike the real metal; the moments lower that metal by about 40 meV per Sc atom), fcc Ir, hcp Zn and α-Ga.", "Our list of phases has no other structure of this formula, so none was compared."], "structure": {"cell": {"a": 4.617, "c": 22.648}, "sites": [["Sc", "6c", 0, 0, 0.1241], ["Sc", "6c", 0, 0, 0.3742], ["Ir", "6c", 0, 0, 0.2502], ["Zn", "3a", 0, 0, 0], ["Ga", "3b", 0, 0, 0.5]], "relaxed_in": "r²SCAN", "before_relaxation": {"source": "a calculated one from the Alexandria database", "space_group": "R-3m", "cell": {"a": 4.646, "c": 22.76}, "sites": [["Sc", "6c", 0, 0, 0.1242], ["Sc", "6c", 0, 0, 0.3743], ["Ir", "6c", 0, 0, 0.2501], ["Zn", "3a", 0, 0, 0], ["Ga", "3b", 0, 0, 0.5]]}}, "values": {"formation_energy_eV_per_atom": -0.829, "energy_above_hull_meV_per_atom": 27, "cohesive_energy_eV_per_atom": 5.16, "band_gap_eV": 0.0, "states_at_fermi_level_per_eV_per_atom": 0.43, "unenhanced_sommerfeld_coefficient_mJ_per_K2_per_mol_of_atoms": 1.01, "density_g_per_cm3": 8.33, "volume_Å3_per_atom": 17.42, "magnetic_order": "none", "formation_energy_with_spin_orbit_eV_per_atom": -0.824, "band_gap_with_spin_orbit_eV": 0.0, "states_at_fermi_level_with_spin_orbit_per_eV_per_atom": 0.45, "dimensions_of_bonding": 3, "is_polar": false, "nearest_neighbours_Å": {"Sc–Ir": 2.81, "Sc–Zn": 2.81, "Sc–Ga": 2.83}, "neighbours": {"Sc1": "1 Zn at 2.81 Å, 4 Ir (3 at 2.82 and 1 at 2.85 Å), 3 Ga at 2.83 Å and 6 Sc (3 at 3.27 and 3 at 3.29 Å)", "Sc2": "4 Ir (1 at 2.81 and 3 at 2.83 Å), 3 Zn at 2.82 Å, 1 Ga at 2.85 Å and 6 Sc (3 at 3.25 and 3 at 3.27 Å)", "Ir": "8 Sc at 2.81 to 2.85 Å, 3 Zn at 3.26 Å and 3 Ga at 3.27 Å", "Zn": "8 Sc (2 at 2.81 and 6 at 2.82 Å) and 6 Ir at 3.26 Å", "Ga": "8 Sc (6 at 2.83 and 2 at 2.85 Å) and 6 Ir at 3.27 Å"}, "lowest_mixture_of_other_formulas": [{"formula": "Sc4Ir3Zn", "space_group": "R-3m", "share_of_atoms": 0.667, "formation_energy_eV_per_atom": -0.968, "structure_is_by_analogy": true}, {"formula": "Sc3Ga2", "space_group": "I4/mcm", "share_of_atoms": 0.208, "formation_energy_eV_per_atom": -0.643, "structure_is_from": "the Materials Project"}, {"formula": "ScZnGa", "space_group": "P6_3mc", "share_of_atoms": 0.125, "formation_energy_eV_per_atom": -0.617, "structure_is_from": "our own calculations"}], "energy_above_that_mixture_meV_per_atom": 27}, "notes_on_the_results": {"notes": ["No lower state came from starting with parallel spins."]}, "run_times": {"relaxation_and_ground_state": ["The learned potential PET-MAD, first guess at the structure, which DFT may not use (8 atoms): 13 s on 4 vCPUs (AMD EPYC).", "r²SCAN single point, 5 runs (8 atoms): from 7 s (256 k-points, light settings) to 19 s (784 k-points) on 4 vCPUs (AMD EPYC), summing to 60 s.", "r²SCAN relaxation (8 atoms, 256 k-points, 4 steps): 18 s on 4 vCPUs (AMD EPYC).", "r²SCAN single point with band energies (8 atoms, 392 k-points, bands at 154 k-points): 16 s on 4 vCPUs (AMD EPYC).", "r²SCAN single point with density of states (8 atoms, 196 k-points, 1,568-point k-mesh for the density of states): 15 s on 4 vCPUs (AMD EPYC).", "r²SCAN+SOC single point with density of states (8 atoms, 196 k-points, 1,568-point k-mesh for the density of states): 20 s on 16 vCPUs (AMD EPYC).", "Together these used 13 vCPU-minutes."]}}